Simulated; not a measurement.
{"material": "amorphous SiO₂/largely crystalline HfO₂ with an oxide layer of 50% Sm and 50% Te", "family": "dipole layers between amorphous silica and largely crystalline hafnia", "design": {"dopant": "Sm", "codopant": "Te", "share": 50}, "added_cations_1e14_per_cm2": {"Sm": 3.63, "Te": 3.63}, "method": "Learned potentials made this structure. NEP89 quenched the two films, and PET-MAD relaxed them, and then, with every mass set to 25 u, melted the middle of the stack at 5000 K, held it at 3200 K for 4.5 ps, cooled it to 1400 K in 9 ps and then to 100 K, and relaxed it. r²SCAN in our DFT code at 500 eV (PAW, Γ point, dipole correction) then relaxed it for up to 12 steps, towards 0.12 eV/Å. Atoms tagged 0 stayed where the potentials put them, and those tagged 2 moved as one body. The undoped stacks' and crystalline oxides' values were calculated beforehand in our DFT code, with the same PAW files. A threshold shift is the vacuum step of a blank, which is the same stack with a layer of HfO₂, less this stack's. The learned potential is poor for open 4f shells, so it melted Y in place of Sm, and only the DFT relaxation tells the two apart. There Sm is trivalent, with its 4f electrons held in the core, so their levels are left out of the gap.", "check_against_measurements": "This method missed its check: for six elements, differences between mean shifts were 0.32 V off, where 0.25 was allowed and predicting no change gives 0.44. That supports a large change's direction, and not its size. The other quantities are unchecked. No measured shift was compared for Sm. No measured shift was compared for Te.", "limits": "There is no silicon channel, gate metal or fixed charge, and the layer was put at the interface by hand. The potentials have no explicit long-range electrostatics. PET-MAD's energies favour large dipoles more than r²SCAN's do, so it probably exaggerates differences between layers. The slab's free faces can set its gap. The melt's height is fixed by an assumed volume for each oxide, which the added thickness mostly repeats.", "note": "This is one small glass. Its step scatters from glass to glass by 0.6 to 1.2 V, depending on the layer, so only the mean of many is a prediction. A state's shares are as our DFT code divides it among the atoms, and another division would give other shares.", "caution": "Some of these results are doubtful; see the notes after them.", "zero_of_the_shifts": "The blank only adds HfO₂ to HfO₂, which should shift nothing, yet its vacuum step lies 0.26 ± 0.05 V from that of the stack with no layer, for an unknown cause. So the zero of these shifts is unsure by about that much, and those from the blank were mostly more negative than the measured ones.", "threshold_shift_of_all_cells_V": {"mean": -0.492, "standard_error": 0.078, "cells": 128, "mean_from_the_stack_with_no_layer": -0.228}, "r2SCAN": {"vacuum_step_hafnia_less_silica_eV": -1.058, "slab_gap_eV": 3.544, "highest_filled_state_shares": {"O": 0.96, "Si": 0.0, "Hf": 0.03, "Sm": 0.01, "Te": 0.01}, "lowest_empty_state_shares": {"O": 0.47, "Si": 0.03, "Hf": 0.08, "Sm": 0.01, "Te": 0.42}, "threshold_shift_V": -0.311, "largest_force_left_eV_per_angstrom": 0.088, "dopants": {"Sm": {"effective_coordination_number": 5.85, "oxygen_bond_angstrom": 2.355, "share_of_its_oxygens_on_Si": 0.36, "share_of_its_oxygens_on_Hf": 0.5}, "Te": {"effective_coordination_number": 3.28, "oxygen_bond_angstrom": 1.934, "share_of_its_oxygens_on_Si": 0.33, "share_of_its_oxygens_on_Hf": 0.47}}, "Si_O_Si_bridges": 42, "oxygens_on_one_Si": 12, "O_O_bonds": 0}, "structure_from_the_learned_potentials": {"cell_angstrom": [10.5, 10.5, 30.0], "elements": "O O Si O O O O Si Si O O Si O O O Si O O Si Si Si O O Si O O O Si O O Si Si O O O O O Si Si O O O Si Si O O Si O O Si O O O O O O O O O Si O Si Si O O O O Si Si O O Si Hf O O O Hf Hf O O O Hf O Hf O Hf Hf O O Hf Hf O O O O Hf O O O O Hf Hf O Hf Hf O O O O O O O O O Hf Hf Hf Hf O O O O O Hf O O Hf O O O O Hf O O O Hf Hf O O O Hf O O O O O O O Sm O O O Te O Te O O O Sm O Sm O Sm Te O Te", "tags": "1000101110101100011011011111001100111011010100010001010111100101000010001122121211112122222221222112121221121122111212221221111111121222112212211111111111111111111111", "positions_angstrom": [[0.6, 2.001, 12.716], [0.514, 7.755, 8.278], [7.578, 5.099, 6.316], [5.448, 2.96, 7.67], [0.406, 9.87, 12.168], [6.96, 9.418, 6.099], [8.161, 7.647, 11.749], [7.96, 3.976, 12.999], [2.995, 0.331, 9.789], [1.35, 4.02, 5.732], [0.931, 6.652, 15.86], [0.034, 3.964, 6.716], [1.791, 1.007, 10.618], [4.041, 6.295, 11.154], [3.249, 5.728, 5.962], [6.077, 6.374, 8.57], [7.47, 6.648, 5.742], [9.874, 6.301, 10.116], [1.347, 0.714, 12.132], [3.808, 7.034, 6.726], [5.989, 2.669, 11.043], [6.67, 3.723, 12.056], [5.039, 7.69, 5.898], [10.155, 2.376, 13.984], [10.386, 7.222, 12.689], [6.929, 5.297, 16.851], [7.259, 1.88, 10.351], [5.548, 6.654, 11.441], [6.71, 7.757, 8.003], [0.316, 5.029, 7.908], [7.878, 0.629, 9.502], [0.935, 8.448, 12.758], [4.504, 6.445, 8.1], [2.979, 3.756, 7.803], [6.815, 10.108, 12.548], [4.096, 10.089, 10.73], [8.859, 5.126, 12.292], [4.164, 3.02, 8.627], [9.339, 6.534, 11.638], [1.29, 8.768, 14.33], [4.05, 3.232, 5.479], [1.911, 6.105, 9.797], [5.555, 2.891, 6.064], [0.704, 8.23, 15.839], [9.461, 0.794, 8.91], [3.743, 1.508, 9.036], [9.966, 0.881, 7.381], [7.988, 9.739, 10.301], [0.534, 10.145, 7.068], [2.902, 4.169, 6.212], [2.411, 9.718, 8.808], [6.338, 6.089, 10.132], [6.595, 4.036, 5.552], [7.488, 4.481, 14.526], [0.008, 2.388, 7.104], [5.774, 8.274, 11.289], [5.985, 6.213, 12.923], [1.952, 5.355, 12.431], [2.178, 7.935, 11.843], [0.559, 6.25, 8.919], [9.084, 4.483, 6.151], [7.262, 8.948, 11.493], [1.488, 8.949, 7.722], [4.927, 3.45, 10.052], [8.576, 0.774, 6.571], [6.12, 1.372, 5.889], [6.996, 5.216, 7.852], [7.029, 0.372, 6.825], [2.456, 6.369, 11.332], [2.605, 8.134, 6.836], [6.599, 0.377, 8.45], [6.583, 7.89, 6.379], [1.706, 2.032, 19.102], [0.284, 0.36, 18.556], [6.456, 5.549, 24.512], [1.538, 0.301, 22.706], [4.299, 3.829, 20.389], [2.648, 9.048, 22.988], [8.102, 5.453, 20.788], [9.314, 3.8, 22.508], [2.267, 1.872, 17.097], [9.682, 3.803, 20.341], [0.191, 9.105, 20.531], [6.836, 2.072, 19.242], [4.014, 2.051, 24.477], [1.579, 9.06, 18.946], [0.062, 0.298, 24.094], [4.068, 0.302, 22.512], [9.263, 2.051, 24.468], [2.651, 2.051, 22.997], [7.898, 5.548, 22.985], [9.261, 5.554, 24.464], [6.458, 9.044, 24.513], [2.869, 9.044, 20.877], [1.205, 2.049, 24.521], [5.313, 0.296, 24.098], [4.065, 3.798, 22.513], [0.24, 7.464, 18.66], [10.448, 3.797, 14.666], [6.784, 3.797, 22.706], [3.963, 7.284, 20.436], [5.312, 7.296, 24.091], [2.879, 0.209, 18.982], [5.312, 3.797, 24.098], [7.9, 2.048, 22.99], [0.111, 5.59, 20.434], [2.327, 4.667, 16.69], [1.535, 3.799, 22.707], [5.358, 5.827, 20.139], [8.16, 9.148, 20.813], [9.312, 7.298, 22.501], [6.784, 0.298, 22.703], [7.846, 7.342, 18.937], [5.293, 7.704, 15.326], [5.867, 5.843, 14.856], [0.06, 3.799, 24.096], [6.977, 9.224, 19.123], [2.648, 5.551, 22.991], [1.204, 5.552, 24.515], [9.316, 0.303, 22.506], [8.23, 0.368, 18.824], [4.062, 7.296, 22.507], [6.457, 2.045, 24.517], [4.258, 0.294, 20.395], [8.168, 2.102, 20.781], [0.236, 2.0, 20.651], [9.62, 0.333, 20.389], [5.441, 2.062, 20.714], [2.938, 2.022, 20.846], [2.903, 7.434, 18.763], [5.693, 0.431, 18.872], [0.06, 7.298, 24.088], [8.32, 3.894, 18.708], [1.531, 7.299, 22.696], [4.015, 9.047, 24.463], [7.898, 9.048, 22.983], [6.987, 5.47, 19.082], [6.763, 9.289, 17.016], [6.782, 7.298, 22.696], [1.206, 9.046, 24.513], [9.548, 7.323, 20.29], [9.264, 9.05, 24.458], [4.013, 5.552, 24.468], [2.927, 5.514, 20.852], [10.354, 1.179, 15.093], [5.783, 3.743, 18.886], [8.668, 2.549, 13.307], [4.379, 10.409, 15.484], [1.752, 4.996, 14.531], [2.656, 0.415, 13.06], [9.735, 8.853, 16.076], [4.265, 4.893, 15.022], [8.425, 4.049, 16.489], [5.348, 8.823, 20.182], [4.777, 10.37, 12.496], [3.055, 3.642, 18.899], [0.422, 3.607, 18.72], [5.094, 1.687, 12.031], [9.236, 0.263, 16.774], [2.775, 2.73, 14.794], [2.167, 0.534, 15.294], [1.707, 9.184, 16.786], [1.552, 5.567, 18.575], [3.546, 3.258, 16.453], [7.793, 2.291, 16.694], [4.905, 9.026, 16.61]]}, "structure_after_r2SCAN": {"cell_angstrom": [10.5, 10.5, 30.0], "elements": "O O Si O O O O Si Si O O Si O O O Si O O Si Si Si O O Si O O O Si O O Si Si O O O O O Si Si O O O Si Si O O Si O O Si O O O O O O O O O Si O Si Si O O O O Si Si O O Si Hf O O O Hf Hf O O O Hf O Hf O Hf Hf O O Hf Hf O O O O Hf O O O O Hf Hf O Hf Hf O O O O O O O O O Hf Hf Hf Hf O O O O O Hf O O Hf O O O O Hf O O O Hf Hf O O O Hf O O O O O O O Sm O O O Te O Te O O O Sm O Sm O Sm Te O Te", "tags": "1000101110101100011011011111001100111011010100010001010111100101000010001122121211112122222221222112121221121122111212221221111111121222112212211111111111111111111111", "positions_angstrom": [[0.467, 1.933, 12.657], [0.514, 7.755, 8.278], [7.578, 5.099, 6.316], [5.448, 2.96, 7.67], [0.361, 9.805, 12.136], [6.96, 9.418, 6.099], [8.205, 7.705, 11.713], [7.849, 4.027, 12.953], [2.977, 0.339, 9.782], [1.35, 4.02, 5.732], [0.694, 6.691, 15.975], [0.034, 3.964, 6.716], [1.731, 0.993, 10.571], [4.061, 6.335, 11.145], [3.249, 5.728, 5.962], [6.077, 6.374, 8.57], [7.47, 6.648, 5.742], [9.907, 6.296, 10.124], [1.27, 0.676, 12.07], [3.808, 7.034, 6.726], [5.947, 2.709, 11.024], [6.546, 3.812, 12.028], [5.039, 7.69, 5.898], [9.972, 2.372, 13.868], [10.381, 7.124, 12.716], [6.806, 5.445, 16.748], [7.228, 1.952, 10.316], [5.568, 6.71, 11.396], [6.71, 7.757, 8.003], [0.316, 5.029, 7.908], [7.868, 0.681, 9.501], [0.906, 8.386, 12.718], [4.504, 6.445, 8.1], [2.979, 3.756, 7.803], [6.76, 10.06, 12.614], [4.06, 10.096, 10.744], [8.787, 5.127, 12.223], [4.164, 3.02, 8.627], [9.314, 6.529, 11.619], [1.274, 8.639, 14.291], [4.05, 3.232, 5.479], [1.969, 6.13, 9.686], [5.555, 2.891, 6.064], [0.481, 8.268, 15.762], [9.461, 0.794, 8.91], [3.743, 1.508, 9.036], [9.966, 0.881, 7.381], [7.989, 9.839, 10.361], [0.534, 10.145, 7.068], [2.902, 4.169, 6.212], [2.411, 9.718, 8.808], [6.358, 6.078, 10.123], [6.595, 4.036, 5.552], [7.413, 4.543, 14.47], [0.008, 2.388, 7.104], [5.799, 8.315, 11.164], [6.038, 6.355, 12.884], [1.921, 5.248, 12.211], [2.132, 7.881, 11.79], [0.559, 6.25, 8.919], [9.084, 4.483, 6.151], [7.258, 8.985, 11.498], [1.488, 8.949, 7.722], [4.878, 3.481, 10.045], [8.576, 0.774, 6.571], [6.12, 1.372, 5.889], [6.996, 5.216, 7.852], [7.029, 0.372, 6.825], [2.472, 6.346, 11.228], [2.605, 8.134, 6.836], [6.599, 0.377, 8.45], [6.583, 7.89, 6.379], [1.439, 2.251, 18.946], [0.005, 0.533, 18.458], [6.17, 5.758, 24.389], [1.251, 0.51, 22.583], [3.995, 4.05, 20.257], [2.362, 9.257, 22.865], [7.802, 5.643, 20.657], [9.028, 4.008, 22.384], [2.078, 2.108, 16.957], [9.416, 4.004, 20.219], [-0.103, 9.311, 20.471], [6.547, 2.251, 19.123], [3.727, 2.26, 24.353], [1.278, 9.285, 18.886], [-0.225, 0.506, 23.97], [3.781, 0.511, 22.389], [8.976, 2.26, 24.344], [2.365, 2.26, 22.874], [7.612, 5.757, 22.861], [8.974, 5.762, 24.34], [6.171, 9.253, 24.389], [2.557, 9.262, 20.75], [0.918, 2.258, 24.397], [5.026, 0.504, 23.974], [3.778, 4.007, 22.39], [-0.124, 7.763, 18.522], [10.283, 3.796, 14.527], [6.497, 4.005, 22.582], [3.651, 7.487, 20.317], [5.025, 7.505, 23.967], [2.6, 0.417, 18.838], [5.026, 4.006, 23.975], [7.613, 2.257, 22.867], [-0.194, 5.805, 20.248], [2.345, 4.852, 16.499], [1.248, 4.008, 22.584], [5.044, 6.072, 19.933], [7.866, 9.34, 20.712], [9.025, 7.506, 22.378], [6.498, 0.506, 22.58], [7.528, 7.556, 18.81], [5.203, 7.79, 15.317], [5.84, 5.94, 14.8], [-0.227, 4.008, 23.972], [6.68, 9.418, 19.084], [2.362, 5.759, 22.867], [0.917, 5.76, 24.391], [9.029, 0.511, 22.382], [7.939, 0.544, 18.762], [3.776, 7.505, 22.383], [6.17, 2.254, 24.393], [3.958, 0.502, 20.27], [7.892, 2.32, 20.656], [-0.027, 2.221, 20.524], [9.353, 0.557, 20.28], [5.149, 2.255, 20.574], [2.647, 2.221, 20.712], [2.603, 7.669, 18.643], [5.403, 0.606, 18.742], [-0.227, 7.507, 23.964], [8.045, 4.08, 18.585], [1.244, 7.508, 22.572], [3.728, 9.256, 24.34], [7.612, 9.256, 22.859], [6.703, 5.676, 18.965], [6.644, 9.548, 16.888], [6.496, 7.507, 22.572], [0.919, 9.254, 24.389], [9.251, 7.538, 20.169], [8.977, 9.258, 24.335], [3.726, 5.76, 24.345], [2.659, 5.725, 20.756], [10.098, 1.206, 14.996], [5.515, 3.949, 18.78], [8.506, 2.56, 13.172], [4.247, 10.484, 15.389], [1.536, 5.094, 14.358], [2.581, 0.41, 12.997], [9.482, 8.826, 15.733], [4.291, 4.914, 14.892], [8.255, 4.128, 16.499], [5.044, 9.042, 20.123], [4.732, 10.401, 12.493], [2.746, 3.862, 18.795], [0.09, 3.765, 18.525], [5.097, 1.69, 12.014], [8.846, 0.214, 16.605], [2.658, 2.851, 14.631], [1.952, 0.618, 15.239], [1.372, 9.309, 16.708], [1.232, 5.804, 18.256], [3.456, 3.381, 16.26], [7.49, 2.435, 16.649], [4.812, 9.154, 16.53]]}, "notes_on_the_results": {"known_limit": "Where our DFT code holds a lanthanide's 4f shell in the core, it uses pslibrary's PAW files with an added f projector. That projector was set by agreement with VASP, so a repeat in VASP isn't wholly independent. "}, "run_times": ["melt and quench of 2 cells with the learned potential PET-MAD, 64 runs (166 atoms): 2,149 to 7,914 s each on 4 vCPUs (AMD EPYC, Intel Xeon).", "r²SCAN relaxation in our DFT code, 128 runs (166 atoms): 129 to 959 s each on 16 vCPUs (AMD EPYC, Intel Xeon).", "HSE06 single point in our DFT code, 4 runs (166 atoms): 522 to 1,186 s each on 16 vCPUs (AMD EPYC, Intel Xeon)."]}